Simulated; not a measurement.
{"material": "amorphous Hf₀.₈Sc₀.₂O₁.₉ on monolayer WSe₂", "family": "amorphous insulators on monolayer channels", "design": {"channel": "WSe2", "host": "Hf", "guest": "Sc", "share": 0.2, "nitrogen": 0}, "what": "one cell of amorphous Hf₀.₈Sc₀.₂O₁.₉", "formula": "Hf24Sc6O57", "method": "Quenched from the melt with the learned potential PET-MAD, which also gave the vibrations, and relaxed with its cell in r²SCAN (our DFT code). The gap with vibrations is from one snapshot, so its difference from the gap at rest is noisy. A gap is at Γ. It passes over one filled level for every 20 anions, and up to as many empty ones that are spread over fewer than ten atoms. The optical permittivity is from r²SCAN in VASP.", "check_against_measurements": {"summary": "This method failed its check, against 20 barriers for holes by photoemission on MoS₂ and WS₂ of one or more layers. A change of insulator was 1.31 eV off (root mean square), where 0.5 was allowed and predicting no change gives 1.28. The values were 1.0 eV off, and the worst, one each of TiO₂ and ZnO, 2.5 eV. Three changes of channel on silica were 0.95 eV off, against 0.57. Six conduction edges by internal photoemission were from 0.4 eV too low to 1.4 eV too high. These figures are from before hydrogen was tethered to the anions in the melt. The channel's gap, which the barrier for electrons subtracts, is unchecked, as are the density, the permittivity and the bonds.", "properties": {}}, "caveats": ["By our own rule, a cell is partly crystallised if its cations' strongest Bragg peak is over half a perfect crystal's. Glassy ones have 0.15 to 0.4 of it, and some lie between.", "The hybrid's gaps of these glasses can miss those of real films by about 2 eV either way. Silica's is 9.9 eV against a measured 8.9 (Afanas'ev and Stesmans, 2000)."], "quench_ps": 14.1, "partly_crystallised": false, "density_g_cm3": 7.288, "optical_permittivity_zz": 3.754, "gap_ev": {"r2scan": 4.655, "hse06": 5.79, "dielectric_dependent_pbe0": 6.706, "dielectric_dependent_pbe0_with_vibrations": 6.6}, "cations": {"Hf": {"anions_around": 6.042, "median_bond_angstrom": 2.07}, "Sc": {"anions_around": 5.833, "median_bond_angstrom": 2.087}}, "largest_force_left_ev_angstrom": 0.031, "structure_from_learned_potential": {"lattice_angstrom": [[10.756, 0.0, 0.0], [0.0, 10.756, 0.0], [0.0, 0.0, 10.756]], "sites_fractional": [["Hf", 0.794, 0.5848, 0.4835], ["O", 0.9536, 0.4629, 0.4954], ["O", 0.3926, 0.3074, 0.8966], ["Hf", 0.5254, 0.9435, 0.7486], ["O", 0.9567, 0.4987, 0.7923], ["O", 0.2493, 0.3397, 0.1145], ["O", 0.1492, 0.7061, 0.7096], ["O", 0.3546, 0.1143, 0.0951], ["Hf", 0.1891, 0.9862, 0.3413], ["O", 0.1918, 0.5792, 0.5038], ["O", 0.7229, 0.4386, 0.3816], ["Sc", 0.2832, 0.7328, 0.5642], ["Hf", 0.6336, 0.4109, 0.2137], ["O", 0.1406, 0.0023, 0.0237], ["Sc", 0.6019, 0.6875, 0.9929], ["O", 0.3603, 0.8596, 0.7071], ["O", 0.4668, 0.5841, 0.8962], ["Hf", 0.7964, 0.2236, 0.0443], ["Hf", 0.7438, 0.8456, 0.2578], ["O", 0.3231, 0.5938, 0.1484], ["Hf", 0.3568, 0.4873, 0.4618], ["Hf", 0.3642, 0.254, 0.2543], ["O", 0.9686, 0.1973, 0.1209], ["O", 0.6492, 0.1952, 0.5261], ["O", 0.942, 0.2464, 0.3832], ["Hf", 0.985, 0.1589, 0.7841], ["O", 0.3289, 0.2034, 0.6846], ["O", 0.2545, 0.9016, 0.4921], ["O", 0.7598, 0.432, 0.6333], ["Hf", 0.7617, 0.7626, 0.7192], ["O", 0.1134, 0.0124, 0.7422], ["O", 0.7006, 0.6082, 0.8299], ["Hf", 0.5791, 0.0212, 0.4372], ["O", 0.2383, 0.5009, 0.8923], ["O", 0.6362, 0.8397, 0.8613], ["Sc", 0.0608, 0.8892, 0.8759], ["O", 0.0137, 0.963, 0.3255], ["Hf", 0.3154, 0.9204, 0.0426], ["O", 0.6632, 0.1, 0.0107], ["O", 0.1176, 0.238, 0.8882], ["O", 0.2168, 0.7978, 0.9408], ["Hf", 0.8017, 0.305, 0.5047], ["Hf", 0.8955, 0.0975, 0.2787], ["O", 0.6683, 0.9006, 0.6269], ["O", 0.7576, 0.0107, 0.3747], ["Hf", 0.0941, 0.2915, 0.4868], ["O", 0.8889, 0.8129, 0.8484], ["O", 0.4128, 0.0012, 0.9013], ["Hf", 0.1482, 0.1824, 0.0717], ["O", 0.7385, 0.4032, 0.0302], ["O", 0.7344, 0.7796, 0.0853], ["O", 0.7397, 0.243, 0.2229], ["O", 0.5758, 0.1215, 0.7921], ["O", 0.5683, 0.8625, 0.3203], ["O", 0.8476, 0.2617, 0.8619], ["O", 0.574, 0.5871, 0.1615], ["O", 0.3822, 0.6077, 0.6659], ["Sc", 0.2914, 0.6698, 0.83], ["Hf", 0.5181, 0.2381, 0.6609], ["O", 0.9171, 0.0365, 0.9007], ["O", 0.4728, 0.4078, 0.5858], ["Hf", 0.7908, 0.4355, 0.8288], ["Hf", 0.0476, 0.56, 0.6414], ["O", 0.8315, 0.9828, 0.1451], ["O", 0.8984, 0.6831, 0.6104], ["Hf", 0.2675, 0.0294, 0.6344], ["Hf", 0.3657, 0.4617, 0.0263], ["O", 0.2498, 0.3451, 0.3944], ["O", 0.4653, 0.8013, 0.0642], ["Hf", 0.4896, 0.1646, 0.9676], ["O", 0.937, 0.2201, 0.6154], ["O", 0.1661, 0.1183, 0.5005], ["O", 0.1408, 0.3826, 0.6435], ["O", 0.6503, 0.6467, 0.5951], ["O", 0.4984, 0.3149, 0.111], ["Sc", 0.2407, 0.3385, 0.7941], ["O", 0.8098, 0.7061, 0.3497], ["O", 0.4686, 0.4044, 0.3229], ["O", 0.4581, 0.1181, 0.3412], ["Hf", 0.4275, 0.7155, 0.2323], ["Sc", 0.777, 0.9284, 0.9716], ["Hf", 0.5482, 0.536, 0.7149], ["O", 0.2928, 0.8693, 0.2297], ["O", 0.1892, 0.1516, 0.258], ["O", 0.4026, 0.6616, 0.4111], ["O", 0.4652, 0.0441, 0.5883], ["O", 0.6008, 0.3676, 0.7856]]}, "structure_after_r2scan": {"lattice_angstrom": [[10.626, 0.184, 0.19], [0.184, 10.791, -0.198], [0.19, -0.198, 10.869]], "sites_fractional": [["Hf", 0.7984, 0.5876, 0.4807], ["O", 0.9576, 0.4604, 0.4987], ["O", 0.3858, 0.2982, 0.8927], ["Hf", 0.532, 0.9407, 0.7478], ["O", 0.957, 0.494, 0.7916], ["O", 0.2421, 0.3442, 0.1115], ["O", 0.1452, 0.7121, 0.7226], ["O", 0.3513, 0.1183, 0.0958], ["Hf", 0.1911, 0.998, 0.3442], ["O", 0.192, 0.5877, 0.5114], ["O", 0.7269, 0.4394, 0.383], ["Sc", 0.2862, 0.7393, 0.5681], ["Hf", 0.6346, 0.4112, 0.216], ["O", 0.1463, 0.0076, 0.0105], ["Sc", 0.6035, 0.6834, 0.9957], ["O", 0.3614, 0.8681, 0.7022], ["O", 0.4648, 0.5786, 0.8973], ["Hf", 0.7991, 0.2175, 0.0366], ["Hf", 0.7481, 0.843, 0.2566], ["O", 0.3241, 0.5913, 0.1514], ["Hf", 0.3569, 0.4869, 0.468], ["Hf", 0.3548, 0.2634, 0.2489], ["O", 0.9661, 0.1951, 0.1196], ["O", 0.6447, 0.1993, 0.5246], ["O", 0.9355, 0.242, 0.3857], ["Hf", 0.9818, 0.1509, 0.7792], ["O", 0.3261, 0.1999, 0.6859], ["O", 0.2556, 0.9013, 0.4871], ["O", 0.7529, 0.44, 0.6369], ["Hf", 0.7691, 0.757, 0.7285], ["O", 0.1137, 0.0067, 0.7352], ["O", 0.6999, 0.6044, 0.8323], ["Hf", 0.5702, 0.0342, 0.4221], ["O", 0.2332, 0.5001, 0.8936], ["O", 0.6344, 0.8354, 0.8673], ["Sc", 0.0704, 0.8825, 0.8688], ["O", 0.0173, 0.9683, 0.3251], ["Hf", 0.3182, 0.9195, 0.0444], ["O", 0.6637, 0.0966, 0.0108], ["O", 0.1057, 0.2368, 0.8856], ["O", 0.2234, 0.795, 0.9459], ["Hf", 0.796, 0.3066, 0.5091], ["Hf", 0.8954, 0.0969, 0.2721], ["O", 0.6923, 0.8992, 0.6469], ["O", 0.7537, 0.014, 0.366], ["Hf", 0.0887, 0.2966, 0.4846], ["O", 0.8963, 0.8089, 0.8529], ["O", 0.4245, 0.9933, 0.9091], ["Hf", 0.1482, 0.1848, 0.067], ["O", 0.7415, 0.4011, 0.031], ["O", 0.7337, 0.7764, 0.0858], ["O", 0.7335, 0.2406, 0.216], ["O", 0.5742, 0.1181, 0.7911], ["O", 0.5674, 0.8666, 0.3189], ["O", 0.8363, 0.2554, 0.8546], ["O", 0.5777, 0.5898, 0.1686], ["O", 0.3885, 0.6137, 0.6655], ["Sc", 0.2922, 0.6617, 0.8322], ["Hf", 0.5143, 0.2377, 0.6688], ["O", 0.9124, 0.0387, 0.9019], ["O", 0.4694, 0.4039, 0.5904], ["Hf", 0.7913, 0.4325, 0.832], ["Hf", 0.0502, 0.5641, 0.6454], ["O", 0.8401, 0.9726, 0.143], ["O", 0.9046, 0.683, 0.6057], ["Hf", 0.2713, 0.0292, 0.6287], ["Hf", 0.3627, 0.4597, 0.0224], ["O", 0.2452, 0.355, 0.3923], ["O", 0.4644, 0.7948, 0.0683], ["Hf", 0.4895, 0.162, 0.9679], ["O", 0.9369, 0.2276, 0.618], ["O", 0.1715, 0.125, 0.5009], ["O", 0.1508, 0.3868, 0.6377], ["O", 0.6535, 0.6509, 0.5989], ["O", 0.4949, 0.3211, 0.1059], ["Sc", 0.2297, 0.3379, 0.7954], ["O", 0.8119, 0.7052, 0.3494], ["O", 0.4697, 0.4018, 0.3248], ["O", 0.4404, 0.1237, 0.3375], ["Hf", 0.4246, 0.714, 0.2352], ["Sc", 0.7772, 0.9234, 0.9747], ["Hf", 0.5553, 0.5326, 0.7112], ["O", 0.2923, 0.8747, 0.229], ["O", 0.1792, 0.1603, 0.2563], ["O", 0.4018, 0.6579, 0.4123], ["O", 0.4742, 0.0375, 0.584], ["O", 0.6002, 0.365, 0.786]]}, "run_times": ["r²SCAN and HSE06 on the channel in our DFT code, 2 runs (3 to 12 atoms): 24 to 45 s each on 16 vCPUs (AMD EPYC, Intel Xeon).", "melt, quench and vibrations of the glass with PET-MAD, 6 runs (87 atoms): 2,039 to 2,196 s each on 4 vCPUs (AMD EPYC).", "r²SCAN relaxation of the glass in our DFT code, 6 runs (87 atoms): 123 to 295 s each on 16 vCPUs (AMD EPYC, Intel Xeon).", "levels of the glass in our DFT code, once with HSE06 and twice with dielectric-dependent PBE0, 6 runs (87 atoms): 292 to 955 s each on 16 vCPUs (AMD EPYC, Intel Xeon).", "melt and quench of the film with PET-MAD, 16 runs (128 atoms): 948 to 3,147 s each on 4 vCPUs (AMD EPYC, Intel Xeon).", "relaxation of the sheet on the film with PET-MAD and D3, 16 runs (164 atoms): 314 to 752 s each on 4 vCPUs (AMD EPYC, Intel Xeon).", "r²SCAN+rVV10 relaxation of the stack in our DFT code, 16 runs (164 atoms): 110 to 326 s each on 16 vCPUs (AMD EPYC, Intel Xeon)."]}